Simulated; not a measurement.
{"formula": "Tc", "space_group": "P6_3/mmc", "property": "relaxed structure and ground state", "method": {"name": "r²SCAN", "program": "VASP 6.6.1", "in_general": "The crystal is relaxed with density functional theory in VASP, a plane-wave PAW code, using r²SCAN, a meta-GGA functional, with spin. DFT starts from a learned potential's guess (PET-MAD or PET-OMat) where that lies near the starting structure, and from the starting structure too where the guess goes far. A few collinear magnetic orders are tried wherever a moment survives, and the relaxation keeps the starting symmetry unless such an order lowers it. All this is at 0 K, for perfectly ordered crystals, without zero-point energy, spin–orbit coupling, a Hubbard U or long-range dispersion forces. VASP gives the energies, forces and stresses, and our own optimiser moves the atoms and the cell, with the stress corrected for the finite cutoff."}, "notes": ["Technetium has no stable isotope, so this crystal is radioactive."], "structure": {"cell": {"a": 2.736, "c": 4.383}, "sites": [["Tc", "2c", "1/3", "2/3", 0.25]], "relaxed_in": "r²SCAN", "starting_structure": "a measured one from the Crystallography Open Database", "before_relaxation": {"space_group": "P6_3/mmc", "cell": {"a": 2.74, "c": 4.398}, "sites": [["Tc", "2c", "1/3", "2/3", 0.25]]}}, "values": {"volume_Å3_per_atom": 14.21, "density_g_per_cm3": 11.44, "formation_energy_eV_per_atom": 0.0, "cohesive_energy_eV_per_atom": 6.25, "band_gap_eV": 0.0, "magnetic_order": "none"}, "measured": ["Measured at an unlisted temperature: a = 2.740 Å and c = 4.398 Å (Trzebiatowski and Rudzinski, Journal of the Less-Common Metals 6, 244, 1964; COD 1541062). The relaxed volume is 0.6% smaller."], "notes_on_the_results": {"notes": ["Relaxed Tc: space group P6_3/mmc, 2 atoms in the primitive cell, 14.21 Å³ per atom, 11.44 g/cm³", "Neighbours: Tc has 12 Tc (6 at 2.70 and 6 at 2.74 Å) [anticuboctahedron].", "Formation energy: 0.000 eV per atom, from hcp Tc (space group P6_3/mmc).", "Magnetism: no moments. No lower state came from starting with parallel or opposed spins.", "Band gap (r²SCAN): none, so it is a metal. The density of states at the Fermi level, averaged over about 0.1 eV, is 0.90 per eV per atom."]}, "run_times": {"this_calculation": ["VASP, r²SCAN single point, 6 runs (light settings): from 16 s (2 atoms, 245 k-points, spin-polarised) to 2.2 min (4 atoms, 882 k-points, spin-polarised) on 4 vCPUs (AMD EPYC), summing to 6.4 min.", "The learned potential PET-OMat, finite-difference Hessian to precondition DFT's relaxation, 2 runs (2 atoms): 9 to 10 s each on 4 vCPUs (AMD EPYC).", "VASP, r²SCAN relaxation (2 atoms, 2,025 k-points, 3 steps): 72 s on 4 vCPUs (AMD EPYC).", "VASP, r²SCAN relaxation (2 atoms, 4,332 k-points, 3 steps): 85 s on 16 vCPUs (AMD EPYC).", "VASP, r²SCAN single point with band energies (2 atoms, 1,764 k-points, bands at 300 k-points): 51 s on 4 vCPUs (AMD EPYC).", "Together these used 58 vCPU-minutes."]}}